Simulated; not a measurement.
{"material": "amorphous Al₀.₈Mg₀.₂O₁.₄ on Ge", "family": "amorphous insulators on silicon, germanium and other cubic channels", "design": {"channel": "Ge", "host": "Al", "guest": "Mg", "share": 0.2, "nitrogen": 0}, "what": "one periodic stack of amorphous Al₀.₈Mg₀.₂O₁.₄ and Ge(001), with two interfaces", "formula": "Al52Mg13Ge88O107", "method": "A stack is periodic, with two abrupt interfaces on Ge(001), and has no native oxide, interlayer, hydrogen or fixed charge. The insulator has just enough extra anions to take the electrons of the faces' cut bonds. The insulator was melted and quenched between the faces by the learned potential PET-MAD, with every mass set to 25 u, under restraints that keep the channel whole, its back bonds free of anions, the anions apart and the film unpolarised. Then r²SCAN relaxed it for up to about eight steps at one k-point, with the channel's inner planes held, and lined up the two sides by the potentials at their atoms. The insulator's edges are medians over 6 cells of the glass alone, which PET-MAD quenched and r²SCAN relaxed. They are from PBE0 with 1/ε∞ of exact exchange, in one snapshot of PET-MAD's zero-point and 300 K vibrations. The channel's edges are HSE06's at r²SCAN's lattice, with the valence edge raised as spin–orbit coupling raises r²SCAN's. The code is our DFT code, but for the channel's lattice and spin–orbit shift and the glass's ε∞, which are VASP's.", "check_against_measurements": {"summary": "This method failed its check, against internal photoemission from one group on 12 channels and photoemission from seven groups on silicon. Between channels, a change in the insulator's conduction edge over the channel's valence edge was 0.68 eV off (root mean square), where 0.5 was allowed and predicting no change gives 0.70. A change of insulator was 0.69 eV off for electrons, against 0.64, and 0.87 for holes, against 0.92. Without silica, both were about twice as far off as predicting no change. Against internal photoemission, the conduction edges of insulators other than silica lay 0.5 eV too low on silicon, on average, and 0.5 eV too high on germanium. Barriers for holes were 0.7 eV too high on average, and Al₂O₃'s and HfO₂'s on silicon 0.9 to 2.3 eV too high. Nine of the alloy channels weren't compared, SiGe among them. The channel's gap, which the barrier for electrons subtracts, is unchecked, as are the density, the permittivity and the bonds.", "properties": {}}, "caveats": ["The potential feels no long-range field, and it sets where the ions near the interface end up, and so the interface's dipole. Melting eight pairs again in r²SCAN moved their mean barriers by up to 0.7 eV, and the standard errors leave that out.", "A stack has a gap if r²SCAN gives it over 0.3 eV at its one k-point. The others are averaged in, and the mean is unsound if they are the majority.", "By our own rule, a cell is partly crystallised if its cations' strongest Bragg peak is over half a perfect crystal's. Glassy ones have 0.15 to 0.4 of it, and some lie between.", "The hybrid's gaps of these glasses can miss those of real films by about 2 eV either way. Silica's is 9.9 eV against a measured 8.9 (Afanas'ev and Stesmans, 2000)."], "against_photoemission": "This very pair wasn't compared. In the check's Al₂O₃ on Ge, the insulator's conduction edge over the channel's valence edge is 0.58 eV above one group's measured value, and the barrier for holes is 0.48 eV above what follows from that group's gap of the insulator. This design may miss by another amount.", "this_stack": {"electron_barrier_ev": 2.269, "hole_barrier_ev": 4.095, "r2scan_gap_at_one_k_point_ev": 0.792}, "mean_of_all_stacks": {"electron_barrier_ev": 2.925, "hole_barrier_ev": 3.44, "percent_with_a_gap": 70.0}, "partly_crystallised": false, "strongest_bragg_peak_of_the_cations": 0.208, "mean_atom_of_the_channel_faces": {"bonds_to_insulator_anions": 2.125, "bonds_to_insulator_cations": 0.188, "bonds_along_the_face": 0.0, "share_with_under_four_bonds": 0.0}, "largest_force_left_ev_angstrom": 0.076, "quench_ps": 14.1, "structure_from_learned_potential": {"lattice_angstrom": [[11.361, 0.0, 0.0], [0.0, 11.361, 0.0], [0.0, 0.0, 31.477]], "sites_fractional": [["Ge", 0.0523, 0.0222, 0.4484], ["Ge", 0.2477, 0.2631, 0.4449], ["Ge", 0.9659, 0.4881, 0.4495], ["Ge", 0.3375, 0.7483, 0.4775], ["Ge", 0.4992, 0.999, 0.459], ["Ge", 0.7613, 0.2573, 0.4482], ["Ge", 0.5228, 0.5122, 0.4406], ["Ge", 0.7288, 0.7257, 0.4464], ["Ge", 0.1204, 0.3915, 0.4045], ["Ge", 0.3866, 0.1289, 0.4084], ["Ge", 0.1573, 0.8566, 0.4104], ["Ge", 0.3771, 0.6407, 0.4078], ["Ge", 0.6372, 0.3746, 0.4008], ["Ge", 0.8877, 0.1217, 0.4082], ["Ge", 0.6273, 0.8846, 0.4089], ["Ge", 0.8715, 0.6279, 0.4014], ["Ge", 0.0026, 0.2529, 0.3613], ["Ge", 0.2534, 0.0016, 0.3627], ["Ge", 0.008, 0.7596, 0.3624], ["Ge", 0.2519, 0.5116, 0.3621], ["Ge", 0.5037, 0.2507, 0.3609], ["Ge", 0.7545, 0.0036, 0.363], ["Ge", 0.5037, 0.7605, 0.362], ["Ge", 0.7538, 0.5023, 0.3573], ["Ge", 0.125, 0.125, 0.3158], ["Ge", 0.375, 0.375, 0.3158], ["Ge", 0.125, 0.625, 0.3158], ["Ge", 0.375, 0.875, 0.3158], ["Ge", 0.625, 0.125, 0.3158], ["Ge", 0.875, 0.375, 0.3158], ["Ge", 0.625, 0.625, 0.3158], ["Ge", 0.875, 0.875, 0.3158], ["Ge", 0.0, 0.0, 0.2707], ["Ge", 0.25, 0.25, 0.2707], ["Ge", 0.0, 0.5, 0.2707], ["Ge", 0.25, 0.75, 0.2707], ["Ge", 0.5, 0.0, 0.2707], ["Ge", 0.75, 0.25, 0.2707], ["Ge", 0.5, 0.5, 0.2707], ["Ge", 0.75, 0.75, 0.2707], ["Ge", 0.125, 0.375, 0.2256], ["Ge", 0.375, 0.125, 0.2256], ["Ge", 0.125, 0.875, 0.2256], ["Ge", 0.375, 0.625, 0.2256], ["Ge", 0.625, 0.375, 0.2256], ["Ge", 0.875, 0.125, 0.2256], ["Ge", 0.625, 0.875, 0.2256], ["Ge", 0.875, 0.625, 0.2256], ["Ge", 0.0, 0.25, 0.1805], ["Ge", 0.25, 0.0, 0.1805], ["Ge", 0.0, 0.75, 0.1805], ["Ge", 0.25, 0.5, 0.1805], ["Ge", 0.5, 0.25, 0.1805], ["Ge", 0.75, 0.0, 0.1805], ["Ge", 0.5, 0.75, 0.1805], ["Ge", 0.75, 0.5, 0.1805], ["Ge", 0.125, 0.125, 0.1353], ["Ge", 0.375, 0.375, 0.1353], ["Ge", 0.125, 0.625, 0.1353], ["Ge", 0.375, 0.875, 0.1353], ["Ge", 0.625, 0.125, 0.1353], ["Ge", 0.875, 0.375, 0.1353], ["Ge", 0.625, 0.625, 0.1353], ["Ge", 0.875, 0.875, 0.1353], ["Ge", 0.0029, 0.999, 0.0879], ["Ge", 0.2587, 0.2468, 0.0878], ["Ge", 0.0001, 0.4986, 0.0887], ["Ge", 0.2525, 0.753, 0.0869], ["Ge", 0.5044, 0.9936, 0.0901], ["Ge", 0.7526, 0.2484, 0.0896], ["Ge", 0.4968, 0.4992, 0.0901], ["Ge", 0.7595, 0.7448, 0.0903], ["Ge", 0.1349, 0.3809, 0.0445], ["Ge", 0.3864, 0.1141, 0.0429], ["Ge", 0.1297, 0.8809, 0.0395], ["Ge", 0.3832, 0.6264, 0.0423], ["Ge", 0.6146, 0.3649, 0.0482], ["Ge", 0.886, 0.1331, 0.0424], ["Ge", 0.6419, 0.8753, 0.0469], ["Ge", 0.8783, 0.6243, 0.0421], ["Ge", 0.0324, 0.2408, 0.9975], ["Ge", 0.2453, 0.0231, 0.9933], ["Ge", 0.008, 0.7475, 0.9957], ["Ge", 0.2301, 0.5326, 0.9992], ["Ge", 0.5222, 0.2276, 0.9971], ["Ge", 0.7756, 0.9887, 0.0001], ["Ge", 0.5149, 0.7592, 0.0005], ["Ge", 0.7439, 0.4825, 0.0065], ["O", 0.7861, 0.369, 0.8975], ["O", 0.5389, 0.0309, 0.5129], ["Al", 0.9836, 0.5493, 0.8218], ["O", 0.8683, 0.3689, 0.4765], ["Al", 0.8546, 0.3491, 0.5343], ["Al", 0.5225, 0.252, 0.6131], ["Al", 0.4679, 0.0087, 0.8573], ["Al", 0.0061, 0.6489, 0.6782], ["O", 0.1389, 0.6053, 0.6984], ["O", 0.3047, 0.9175, 0.6948], ["Al", 0.7622, 0.7768, 0.698], ["O", 0.2912, 0.0659, 0.6288], ["O", 0.0076, 0.9979, 0.7146], ["O", 0.7246, 0.4841, 0.6329], ["Al", 0.9926, 0.0262, 0.8472], ["Al", 0.3102, 0.1172, 0.5756], ["O", 0.6838, 0.1797, 0.4865], ["O", 0.8917, 0.6917, 0.7102], ["Mg", 0.0664, 0.269, 0.8071], ["O", 0.655, 0.146, 0.7693], ["O", 0.1093, 0.0202, 0.8865], ["Al", 0.4236, 0.892, 0.9388], ["O", 0.2717, 0.7629, 0.7711], ["O", 0.1703, 0.2005, 0.5797], ["O", 0.6218, 0.2784, 0.6614], ["Al", 0.846, 0.7872, 0.8476], ["O", 0.9402, 0.7984, 0.7869], ["Al", 0.5897, 0.8046, 0.6159], ["Al", 0.3686, 0.8264, 0.7342], ["O", 0.0564, 0.1585, 0.6541], ["O", 0.9994, 0.4056, 0.8443], ["Al", 0.8768, 0.0052, 0.682], ["Mg", 0.8625, 0.3809, 0.7585], ["Al", 0.8551, 0.8694, 0.9267], ["O", 0.8776, 0.2863, 0.6251], ["O", 0.8425, 0.3649, 0.9923], ["O", 0.3747, 0.5081, 0.5599], ["Al", 0.6832, 0.4595, 0.5778], ["Mg", 0.2325, 0.226, 0.6438], ["O", 0.6208, 0.6195, 0.4624], ["O", 0.2924, 0.9907, 0.5447], ["O", 0.9816, 0.1851, 0.8578], ["Mg", 0.1233, 0.4301, 0.9105], ["Mg", 0.1258, 0.1711, 0.9111], ["O", 0.3777, 0.8998, 0.4681], ["O", 0.0947, 0.6284, 0.5698], ["O", 0.1042, 0.6082, 0.7985], ["Al", 0.2213, 0.9157, 0.8915], ["O", 0.32, 0.9692, 0.8498], ["O", 0.0789, 0.8688, 0.5751], ["O", 0.9668, 0.5125, 0.933], ["Al", 0.487, 0.6266, 0.5581], ["Al", 0.5097, 0.1287, 0.7893], ["O", 0.7122, 0.1314, 0.8658], ["Al", 0.608, 0.7214, 0.8927], ["O", 0.9831, 0.765, 0.9377], ["O", 0.4025, 0.3896, 0.821], ["O", 0.4281, 0.7059, 0.7009], ["Al", 0.8868, 0.3895, 0.9409], ["O", 0.1641, 0.7959, 0.861], ["Al", 0.3972, 0.9811, 0.6549], ["O", 0.0604, 0.0122, 0.5058], ["O", 0.7603, 0.9999, 0.9418], ["O", 0.7528, 0.7773, 0.8971], ["O", 0.5656, 0.9913, 0.8141], ["O", 0.6886, 0.6862, 0.7346], ["Mg", 0.4017, 0.7227, 0.8134], ["O", 0.6409, 0.5922, 0.5511], ["O", 0.8013, 0.4026, 0.7011], ["O", 0.1379, 0.3613, 0.6679], ["O", 0.9606, 0.541, 0.6387], ["O", 0.2903, 0.4593, 0.7342], ["Mg", 0.6207, 0.1555, 0.7094], ["O", 0.223, 0.1662, 0.7073], ["Al", 0.6538, 0.0885, 0.9147], ["Al", 0.0159, 0.2176, 0.6033], ["Mg", 0.4643, 0.9058, 0.5493], ["O", 0.5267, 0.7964, 0.8522], ["O", 0.9077, 0.9125, 0.8734], ["Al", 0.3322, 0.4459, 0.5097], ["Al", 0.747, 0.199, 0.6351], ["O", 0.315, 0.7994, 0.9158], ["O", 0.8733, 0.8718, 0.9858], ["Al", 0.2229, 0.4788, 0.6861], ["O", 0.1912, 0.779, 0.5056], ["Al", 0.6053, 0.1702, 0.5368], ["O", 0.705, 0.3282, 0.5464], ["Al", 0.9447, 0.5929, 0.5846], ["Al", 0.3648, 0.1347, 0.7252], ["O", 0.1385, 0.1358, 0.9757], ["O", 0.6843, 0.5182, 0.9559], ["O", 0.0267, 0.7614, 0.6403], ["Al", 0.1306, 0.6323, 0.5142], ["Al", 0.935, 0.9424, 0.762], ["Al", 0.0864, 0.2487, 0.7032], ["O", 0.6284, 0.8235, 0.5626], ["Mg", 0.4369, 0.4123, 0.7589], ["Mg", 0.1551, 0.013, 0.6821], ["O", 0.2197, 0.1953, 0.8153], ["O", 0.1328, 0.6459, 0.984], ["O", 0.544, 0.4059, 0.5979], ["Al", 0.5403, 0.6367, 0.7387], ["O", 0.4646, 0.4318, 0.4832], ["O", 0.2484, 0.5625, 0.4911], ["O", 0.7048, 0.7942, 0.6495], ["Al", 0.6544, 0.427, 0.6804], ["Al", 0.161, 0.9189, 0.5313], ["O", 0.864, 0.7282, 0.5776], ["Al", 0.6007, 0.8437, 0.8056], ["O", 0.7728, 0.1173, 0.6801], ["O", 0.9256, 0.6554, 0.8585], ["O", 0.364, 0.6142, 0.859], ["Al", 0.0047, 0.6393, 0.9066], ["O", 0.5378, 0.7623, 0.9424], ["Al", 0.8617, 0.4275, 0.6503], ["Al", 0.369, 0.3702, 0.9284], ["Al", 0.2403, 0.041, 0.8074], ["Al", 0.3352, 0.2677, 0.843], ["Mg", 0.216, 0.5994, 0.7564], ["Al", 0.3971, 0.4395, 0.6101], ["O", 0.253, 0.3109, 0.5007], ["O", 0.4725, 0.081, 0.688], ["O", 0.0034, 0.5705, 0.4943], ["O", 0.4512, 0.1886, 0.5646], ["O", 0.4017, 0.2957, 0.9737], ["O", 0.5221, 0.9939, 0.909], ["O", 0.6496, 0.1566, 0.5942], ["Al", 0.9402, 0.8489, 0.6035], ["Al", 0.378, 0.6754, 0.649], ["Al", 0.8286, 0.6845, 0.7666], ["O", 0.295, 0.0019, 0.9394], ["O", 0.8568, 0.4832, 0.5628], ["O", 0.4822, 0.9141, 0.6167], ["O", 0.096, 0.9777, 0.8009], ["Al", 0.7321, 0.7246, 0.544], ["O", 0.014, 0.2928, 0.7481], ["O", 0.4903, 0.5784, 0.7888], ["O", 0.4573, 0.237, 0.7501], ["O", 0.3607, 0.0369, 0.7694], ["O", 0.2796, 0.7629, 0.6227], ["O", 0.5519, 0.4912, 0.7129], ["O", 0.7363, 0.7712, 0.808], ["O", 0.2611, 0.2992, 0.8933], ["O", 0.4507, 0.1616, 0.8413], ["O", 0.4982, 0.671, 0.6128], ["Mg", 0.1094, 0.1969, 0.5195], ["O", 0.1252, 0.1659, 0.4566], ["Al", 0.4728, 0.5118, 0.8457], ["O", 0.8755, 0.0371, 0.8015], ["O", 0.4243, 0.7362, 0.5257], ["O", 0.1397, 0.5857, 0.8905], ["Al", 0.6461, 0.4541, 0.9075], ["O", 0.6193, 0.1872, 0.9561], ["O", 0.8951, 0.9736, 0.6279], ["Al", 0.8776, 0.3055, 0.8562], ["O", 0.8116, 0.2849, 0.8073], ["O", 0.4216, 0.8856, 0.9947], ["O", 0.612, 0.5729, 0.872], ["Al", 0.1447, 0.7485, 0.6033], ["O", 0.966, 0.2501, 0.5498], ["O", 0.7905, 0.7611, 0.4951], ["O", 0.2663, 0.4741, 0.9484], ["O", 0.8098, 0.91, 0.7216], ["Mg", 0.1132, 0.783, 0.8035], ["Al", 0.7565, 0.1372, 0.8115], ["O", 0.3236, 0.5289, 0.6463], ["O", 0.868, 0.5426, 0.7836], ["O", 0.5018, 0.8041, 0.7649], ["O", 0.4955, 0.4084, 0.8988], ["O", 0.3789, 0.299, 0.6319], ["Al", 0.2513, 0.6848, 0.885], ["O", 0.0134, 0.2895, 0.9407]]}, "structure_after_r2scan": {"lattice_angstrom": [[11.361, 0.0, 0.0], [0.0, 11.361, 0.0], [0.0, 0.0, 31.477]], "sites_fractional": [["Ge", 0.0517, 0.0166, 0.4482], ["Ge", 0.2428, 0.2555, 0.4459], ["Ge", 0.9639, 0.4797, 0.4506], ["Ge", 0.3353, 0.7372, 0.4793], ["Ge", 0.4955, 0.9912, 0.4594], ["Ge", 0.7618, 0.2493, 0.4488], ["Ge", 0.5231, 0.5053, 0.443], ["Ge", 0.7264, 0.7198, 0.4476], ["Ge", 0.1204, 0.3871, 0.4053], ["Ge", 0.3839, 0.1243, 0.4098], ["Ge", 0.156, 0.8516, 0.41], ["Ge", 0.3794, 0.6321, 0.4096], ["Ge", 0.636, 0.3688, 0.4021], ["Ge", 0.8866, 0.1161, 0.4082], ["Ge", 0.6273, 0.8798, 0.4099], ["Ge", 0.8698, 0.622, 0.4029], ["Ge", 0.0011, 0.2504, 0.3613], ["Ge", 0.2502, 0.9989, 0.3625], ["Ge", 0.0057, 0.757, 0.3622], ["Ge", 0.2504, 0.5106, 0.3624], ["Ge", 0.5005, 0.2477, 0.3611], ["Ge", 0.752, 0.0008, 0.3623], ["Ge", 0.5015, 0.757, 0.3625], ["Ge", 0.751, 0.4989, 0.3578], ["Ge", 0.125, 0.125, 0.3158], ["Ge", 0.375, 0.375, 0.3158], ["Ge", 0.125, 0.625, 0.3158], ["Ge", 0.375, 0.875, 0.3158], ["Ge", 0.625, 0.125, 0.3158], ["Ge", 0.875, 0.375, 0.3158], ["Ge", 0.625, 0.625, 0.3158], ["Ge", 0.875, 0.875, 0.3158], ["Ge", 0.0, 0.0, 0.2707], ["Ge", 0.25, 0.25, 0.2707], ["Ge", 0.0, 0.5, 0.2707], ["Ge", 0.25, 0.75, 0.2707], ["Ge", 0.5, 0.0, 0.2707], ["Ge", 0.75, 0.25, 0.2707], ["Ge", 0.5, 0.5, 0.2707], ["Ge", 0.75, 0.75, 0.2707], ["Ge", 0.125, 0.375, 0.2256], ["Ge", 0.375, 0.125, 0.2256], ["Ge", 0.125, 0.875, 0.2256], ["Ge", 0.375, 0.625, 0.2256], ["Ge", 0.625, 0.375, 0.2256], ["Ge", 0.875, 0.125, 0.2256], ["Ge", 0.625, 0.875, 0.2256], ["Ge", 0.875, 0.625, 0.2256], ["Ge", 0.0, 0.25, 0.1805], ["Ge", 0.25, 0.0, 0.1805], ["Ge", 0.0, 0.75, 0.1805], ["Ge", 0.25, 0.5, 0.1805], ["Ge", 0.5, 0.25, 0.1805], ["Ge", 0.75, 0.0, 0.1805], ["Ge", 0.5, 0.75, 0.1805], ["Ge", 0.75, 0.5, 0.1805], ["Ge", 0.125, 0.125, 0.1353], ["Ge", 0.375, 0.375, 0.1353], ["Ge", 0.125, 0.625, 0.1353], ["Ge", 0.375, 0.875, 0.1353], ["Ge", 0.625, 0.125, 0.1353], ["Ge", 0.875, 0.375, 0.1353], ["Ge", 0.625, 0.625, 0.1353], ["Ge", 0.875, 0.875, 0.1353], ["Ge", 0.002, 0.9985, 0.0883], ["Ge", 0.258, 0.2466, 0.0887], ["Ge", 0.9988, 0.4983, 0.0893], ["Ge", 0.2518, 0.7527, 0.0874], ["Ge", 0.5025, 0.9933, 0.091], ["Ge", 0.7524, 0.248, 0.0904], ["Ge", 0.4965, 0.4981, 0.0912], ["Ge", 0.7586, 0.745, 0.0908], ["Ge", 0.1317, 0.3779, 0.0453], ["Ge", 0.3827, 0.1125, 0.0441], ["Ge", 0.1266, 0.8784, 0.0401], ["Ge", 0.3802, 0.6218, 0.0432], ["Ge", 0.6123, 0.3624, 0.0496], ["Ge", 0.881, 0.1306, 0.0428], ["Ge", 0.6372, 0.8732, 0.048], ["Ge", 0.8748, 0.6221, 0.0425], ["Ge", 0.0287, 0.2375, 0.9996], ["Ge", 0.2416, 0.0203, 0.9956], ["Ge", 0.0056, 0.7431, 0.9977], ["Ge", 0.2265, 0.5282, 0.001], ["Ge", 0.5165, 0.2268, 0.9995], ["Ge", 0.7714, 0.9841, 0.002], ["Ge", 0.5072, 0.7588, 0.0031], ["Ge", 0.7418, 0.4786, 0.0085], ["O", 0.7784, 0.361, 0.9], ["O", 0.5362, 0.0269, 0.5131], ["Al", 0.9739, 0.5396, 0.8244], ["O", 0.8663, 0.3602, 0.4776], ["Al", 0.8475, 0.3387, 0.5353], ["Al", 0.5151, 0.2408, 0.6145], ["Al", 0.4602, 0.0034, 0.86], ["Al", 0.9971, 0.6392, 0.6794], ["O", 0.129, 0.5944, 0.7003], ["O", 0.2983, 0.9084, 0.6976], ["Al", 0.7531, 0.7666, 0.6997], ["O", 0.282, 0.0555, 0.6311], ["O", 0.9997, 0.9868, 0.7169], ["O", 0.7168, 0.472, 0.6345], ["Al", 0.9847, 0.0162, 0.8497], ["Al", 0.3033, 0.1063, 0.5778], ["O", 0.6882, 0.1722, 0.4883], ["O", 0.8833, 0.682, 0.7121], ["Mg", 0.0565, 0.2585, 0.8093], ["O", 0.6462, 0.1365, 0.7715], ["O", 0.0979, 0.0092, 0.8908], ["Al", 0.415, 0.8869, 0.9409], ["O", 0.2624, 0.7528, 0.7729], ["O", 0.1623, 0.1904, 0.5814], ["O", 0.6143, 0.2672, 0.6632], ["Al", 0.8366, 0.7778, 0.8501], ["O", 0.9311, 0.7895, 0.7891], ["Al", 0.5817, 0.7978, 0.6169], ["Al", 0.3607, 0.8142, 0.736], ["O", 0.0494, 0.1493, 0.6559], ["O", 0.9898, 0.3965, 0.8477], ["Al", 0.8696, 0.9942, 0.6838], ["Mg", 0.8544, 0.3718, 0.7602], ["Al", 0.8474, 0.8625, 0.929], ["O", 0.8705, 0.2753, 0.6271], ["O", 0.8383, 0.3588, 0.995], ["O", 0.3669, 0.4983, 0.5622], ["Al", 0.676, 0.4493, 0.5795], ["Mg", 0.2244, 0.2162, 0.6457], ["O", 0.6153, 0.6179, 0.4643], ["O", 0.286, 0.9803, 0.5468], ["O", 0.9736, 0.1751, 0.8606], ["Mg", 0.1147, 0.4229, 0.9129], ["Mg", 0.1162, 0.1635, 0.9128], ["O", 0.379, 0.89, 0.4725], ["O", 0.0887, 0.6188, 0.5715], ["O", 0.0946, 0.5987, 0.8012], ["Al", 0.2127, 0.9079, 0.8939], ["O", 0.3117, 0.9651, 0.8533], ["O", 0.0726, 0.859, 0.5762], ["O", 0.9575, 0.5077, 0.9369], ["Al", 0.4804, 0.6156, 0.5602], ["Al", 0.5007, 0.1204, 0.7915], ["O", 0.7065, 0.1257, 0.8682], ["Al", 0.5996, 0.7143, 0.8956], ["O", 0.9777, 0.7592, 0.9399], ["O", 0.3936, 0.3828, 0.8238], ["O", 0.421, 0.6943, 0.7032], ["Al", 0.879, 0.3832, 0.9432], ["O", 0.1614, 0.7879, 0.8623], ["Al", 0.3891, 0.9715, 0.6569], ["O", 0.0584, 0.0037, 0.5059], ["O", 0.7534, 0.9944, 0.944], ["O", 0.7448, 0.7683, 0.9005], ["O", 0.5566, 0.9832, 0.8168], ["O", 0.6802, 0.6779, 0.7371], ["Mg", 0.3918, 0.7152, 0.8159], ["O", 0.6345, 0.5831, 0.5535], ["O", 0.7937, 0.3927, 0.7028], ["O", 0.1318, 0.3519, 0.6704], ["O", 0.9521, 0.5316, 0.6401], ["O", 0.2823, 0.4516, 0.7366], ["Mg", 0.6137, 0.1435, 0.7113], ["O", 0.2145, 0.156, 0.7097], ["Al", 0.6467, 0.0836, 0.917], ["Al", 0.0074, 0.2051, 0.6049], ["Mg", 0.4586, 0.8985, 0.5484], ["O", 0.5181, 0.7892, 0.8554], ["O", 0.8983, 0.9033, 0.8754], ["Al", 0.3293, 0.4369, 0.5111], ["Al", 0.7399, 0.1877, 0.6371], ["O", 0.3046, 0.7923, 0.9197], ["O", 0.8663, 0.8655, 0.988], ["Al", 0.2162, 0.4696, 0.6881], ["O", 0.1878, 0.7692, 0.5067], ["Al", 0.604, 0.1638, 0.5378], ["O", 0.697, 0.3191, 0.5474], ["Al", 0.9379, 0.5827, 0.5855], ["Al", 0.3565, 0.1258, 0.7275], ["O", 0.1343, 0.1327, 0.9782], ["O", 0.6793, 0.5108, 0.958], ["O", 0.0191, 0.7518, 0.6416], ["Al", 0.1275, 0.6226, 0.5157], ["Al", 0.9241, 0.9323, 0.7638], ["Al", 0.0789, 0.2391, 0.7051], ["O", 0.6214, 0.8156, 0.5638], ["Mg", 0.4284, 0.4034, 0.7614], ["Mg", 0.1471, 0.0027, 0.6834], ["O", 0.2111, 0.1877, 0.8188], ["O", 0.1304, 0.6429, 0.9868], ["O", 0.5364, 0.3948, 0.5995], ["Al", 0.533, 0.6259, 0.7411], ["O", 0.465, 0.4279, 0.4864], ["O", 0.2459, 0.5539, 0.4922], ["O", 0.6943, 0.7862, 0.6516], ["Al", 0.6465, 0.4162, 0.6821], ["Al", 0.1557, 0.9088, 0.5322], ["O", 0.8567, 0.718, 0.5793], ["Al", 0.5913, 0.8354, 0.8084], ["O", 0.7651, 0.1059, 0.6821], ["O", 0.9164, 0.6464, 0.8612], ["O", 0.3569, 0.6067, 0.8623], ["Al", 0.9952, 0.6319, 0.9092], ["O", 0.5286, 0.7568, 0.9451], ["Al", 0.8543, 0.4171, 0.6518], ["Al", 0.3617, 0.365, 0.9307], ["Al", 0.2329, 0.0338, 0.8101], ["Al", 0.3276, 0.2605, 0.8457], ["Mg", 0.2045, 0.5897, 0.7584], ["Al", 0.3896, 0.428, 0.6118], ["O", 0.2499, 0.3022, 0.5018], ["O", 0.4639, 0.0719, 0.6904], ["O", 0.0005, 0.5586, 0.4964], ["O", 0.4443, 0.1766, 0.5669], ["O", 0.396, 0.2981, 0.9774], ["O", 0.5151, 0.9887, 0.9116], ["O", 0.6448, 0.1476, 0.5954], ["Al", 0.9336, 0.8392, 0.6045], ["Al", 0.3718, 0.6651, 0.651], ["Al", 0.82, 0.6753, 0.7687], ["O", 0.2886, 0.9973, 0.9418], ["O", 0.8505, 0.4719, 0.5644], ["O", 0.4742, 0.9064, 0.6185], ["O", 0.089, 0.9705, 0.8046], ["Al", 0.7247, 0.7158, 0.5453], ["O", 0.0064, 0.2831, 0.7502], ["O", 0.4831, 0.5702, 0.7916], ["O", 0.4476, 0.2289, 0.7528], ["O", 0.3527, 0.0311, 0.7725], ["O", 0.2708, 0.7527, 0.6262], ["O", 0.5463, 0.4805, 0.7158], ["O", 0.7268, 0.7622, 0.8108], ["O", 0.2551, 0.2914, 0.8963], ["O", 0.4439, 0.1556, 0.8438], ["O", 0.4911, 0.6632, 0.6146], ["Mg", 0.1025, 0.1887, 0.5208], ["O", 0.1172, 0.163, 0.4577], ["Al", 0.4652, 0.5048, 0.8478], ["O", 0.8671, 0.028, 0.8035], ["O", 0.4185, 0.7246, 0.5279], ["O", 0.1303, 0.5793, 0.8933], ["Al", 0.6389, 0.447, 0.9098], ["O", 0.6117, 0.1827, 0.9583], ["O", 0.89, 0.9637, 0.6297], ["Al", 0.8681, 0.2945, 0.8589], ["O", 0.8053, 0.2751, 0.8093], ["O", 0.4142, 0.8842, 0.9969], ["O", 0.6038, 0.5662, 0.8748], ["Al", 0.138, 0.7391, 0.6049], ["O", 0.9576, 0.2383, 0.5516], ["O", 0.7858, 0.7535, 0.497], ["O", 0.2592, 0.4697, 0.9499], ["O", 0.8014, 0.8997, 0.7234], ["Mg", 0.1047, 0.7736, 0.8057], ["Al", 0.7483, 0.1279, 0.8135], ["O", 0.3188, 0.5182, 0.6487], ["O", 0.859, 0.5333, 0.7861], ["O", 0.4918, 0.7953, 0.7679], ["O", 0.4893, 0.4, 0.9014], ["O", 0.3714, 0.2882, 0.6338], ["Al", 0.2436, 0.6769, 0.888], ["O", 0.0071, 0.2845, 0.9428]]}, "definitions": "The barrier for holes is the channel's valence edge less the insulator's, and that for electrons is the insulator's conduction edge less the channel's. By our own rule, the glass's valence edge passes over one filled level for every 20 anions, which in oxides usually puts it 0.2 to 0.7 eV under the highest, and with nitrogen can put it further. Its conduction edge passes over up to as many empty levels that are spread over fewer than ten atoms.", "run_times": ["r²SCAN and HSE06 on the channel's crystal in our DFT code (8 atoms): 44 s on 16 vCPUs (Intel Xeon).", "melt, quench and vibrations of the glass with PET-MAD, 6 runs (120 atoms): 1,024 to 1,135 s each on 4 vCPUs (Intel Xeon).", "r²SCAN relaxation of the glass in our DFT code, 6 runs (120 atoms): 125 to 513 s each on 16 vCPUs (AMD EPYC, Intel Xeon).", "levels of the glass in our DFT code, once with HSE06 and twice with dielectric-dependent PBE0, 6 runs (120 atoms): 179 to 343 s each on 16 vCPUs (AMD EPYC, Intel Xeon).", "melt and quench of the insulator on the channel with PET-MAD, 10 runs (260 atoms): 625 to 1,702 s each on 16 vCPUs (AMD EPYC, Intel Xeon).", "r²SCAN relaxation of the stack in our DFT code, 10 runs (260 atoms): 230 to 518 s each on 16 vCPUs (AMD EPYC, Intel Xeon)."]}